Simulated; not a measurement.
{"formula": "SrCa2PbSe4", "space_group": "P2/m", "property": "relaxed structure and formation energy", "method": {"name": "r²SCAN+rVV10", "program": "dft"}, "notes": ["A learned potential took the relaxation's first steps, and DFT finished it. No distortion of lower symmetry was looked for, except any that an order of spins or orbitals brings, so the crystal may be unstable against one.", "The values with spin–orbit coupling rest on a further run, with no atom moved. All the others leave it out. In our tests on four compounds of Pb, formation energies lay 0.12 eV per atom below measured enthalpies on average without the coupling, and 0.03 below with it.", "The hull is built from a list of measured and predicted phases of these elements, in the same method. Most of those were relaxed by a learned potential and then loosely by DFT, which in a few left the potential's cell as it was.", "Without spin–orbit coupling, which lowers free atoms of Tl, Pb, Bi and Po, the cohesive energy is too high.", "A label such as Ca1 counts that element's sites, in the structure's order.", "Our list of phases has no other structure of this formula, so none was compared.", "The gap in r²SCAN+rVV10 is typically 20 to 30% too narrow, by our tests.", "With spin–orbit coupling a gap in r²SCAN+rVV10 is usually too narrow, so it needn't be nearer the real one than the gap without."], "structure": {"cell": {"a": 7.403, "b": 4.276, "c": 7.451, "beta": 109.37}, "sites": [["Sr", "1a", 0, 0, 0], ["Ca", "1f", 0, 0.5, 0.5], ["Ca", "1g", 0.5, 0, 0.5], ["Pb", "1e", 0.5, 0.5, 0], ["Se", "2m", 0.2457, 0, 0.7363], ["Se", "2n", 0.2547, 0.5, 0.2634]], "relaxed_in": "r²SCAN+rVV10", "before_relaxation": {"source": "a calculated one from the Alexandria database", "space_group": "P2/m", "cell": {"a": 7.477, "b": 4.318, "c": 7.52, "beta": 109.41}, "sites": [["Sr", "1a", 0, 0, 0], ["Ca", "1f", 0, 0.5, 0.5], ["Ca", "1g", 0.5, 0, 0.5], ["Pb", "1e", 0.5, 0.5, 0], ["Se", "2m", 0.2452, 0, 0.7358], ["Se", "2n", 0.2545, 0.5, 0.2636]]}}, "values": {"formation_energy_eV_per_atom": -1.916, "energy_above_hull_meV_per_atom": 19, "cohesive_energy_eV_per_atom": 4.45, "band_gap_eV": 2.57, "gap_is_direct": false, "least_direct_gap_eV": 2.66, "density_g_per_cm3": 5.16, "volume_Å3_per_atom": 27.81, "magnetic_order": "none", "formation_energy_with_spin_orbit_eV_per_atom": -1.886, "band_gap_with_spin_orbit_eV": 2.17, "least_direct_gap_with_spin_orbit_eV": 2.25, "dimensions_of_bonding": 3, "is_polar": false, "nearest_neighbours_Å": {"Ca–Se": 2.97, "Pb–Se": 3.08, "Sr–Se": 3.09}, "neighbours": {"Sr": "6 Se at 3.09 Å [SrSe₆ octahedron]", "Ca1": "6 Se at 2.98 Å [CaSe₆ octahedron]", "Ca2": "6 Se (2 at 2.97 and 4 at 2.98 Å) [CaSe₆ octahedron]", "Pb": "6 Se (2 at 3.08 and 4 at 3.09 Å) [PbSe₆ octahedron]", "Se1": "3 Ca (1 at 2.97 and 2 at 2.98 Å), 2 Pb at 3.09 Å and 1 Sr at 3.09 Å", "Se2": "3 Ca at 2.98 Å, 1 Pb at 3.08 Å and 2 Sr at 3.09 Å"}, "lowest_mixture_of_other_formulas": [{"formula": "CaSe", "space_group": "Fm-3m", "share_of_atoms": 0.5, "formation_energy_eV_per_atom": -2.337, "structure_is_from": "the Materials Project"}, {"formula": "SrPbSe2", "space_group": "P4/mmm", "share_of_atoms": 0.5, "formation_energy_eV_per_atom": -1.533, "structure_is_from": "Alexandria"}], "energy_above_that_mixture_meV_per_atom": 19}, "notes_on_the_results": {"notes": ["Through its 6 Se, Sr shares edges with 2 Sr, 6 Ca and 4 Pb, and corners with 6 Ca. Through its 6 Se, Ca1 shares edges with 4 Sr, 6 Ca and 2 Pb, and corners with 6 Pb. Through its 6 Se, Ca2 shares edges with 2 Sr, 6 Ca and 4 Pb, and corners with 6 Sr. Through its 6 Se, Pb shares edges with 4 Sr, 6 Ca and 2 Pb, and corners with 6 Ca.", "The formation energy is relative to fcc Sr (ferromagnetic in r²SCAN+rVV10, unlike the real metal; the moments lower that metal by about 8 meV per Sr atom), fcc Ca, fcc Pb and trigonal Se.", "No moments survive from a start with parallel spins.", "The band gap is indirect, from the zone-boundary point k = (0, 0, 0.5) to the zone-boundary point k = (0.5, 0, 0). The least direct gap lies at the zone-boundary point k = (0.5, 0, 0). Here k is in the reciprocal axes of the conventional cell."], "on_the_method": {"known_error": "On compounds with a large volume per atom in our tests, it missed measured formation enthalpies by 0.06 eV per atom and volumes by 1.7% on average. Its competing phases and elements may have used any of our builds. Put on one zero, their energies agreed within 0.13 meV per atom in nine of ten, but about one magnetic run in fifty ended in another state."}}, "run_times": {"relaxation_and_ground_state": ["The learned potential PET-MAD, first guess at the structure, which DFT may not use (8 atoms): 10 s on 4 vCPUs (AMD EPYC).", "r²SCAN+rVV10 single point, 3 runs (8 atoms): from 9 s (32 k-points) to 19 s (48 k-points, spin-polarised) on 4 vCPUs (Intel Xeon), summing to 42 s.", "r²SCAN+rVV10 relaxation (8 atoms, 48 k-points, 5 steps): 27 s on 4 vCPUs (Intel Xeon).", "r²SCAN+rVV10 single point with band energies (8 atoms, 48 k-points, bands at 109 k-points): 8 s on 16 vCPUs (Intel Xeon).", "r²SCAN+rVV10 single point with band energies (8 atoms, 48 k-points, bands at 59 k-points): 30 s on 4 vCPUs (Intel Xeon).", "r²SCAN+rVV10+SOC single point with band energies, 2 runs (8 atoms, 32 k-points): 8 s (bands at 10 k-points) and 9 s (with a search for the band edges over many further k-points) on 16 vCPUs (Intel Xeon).", "Together these used 14 vCPU-minutes."]}}